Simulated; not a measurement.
{"formula": "Cs2TlCrBr6", "space_group": "Fm-3m", "property": "magnetic ground state among collinear orders", "method": {"name": "r²SCAN+U+rVV10 (U = 1 eV on Cr)", "program": "dft", "known_error": "On oxides and halides with a U in our tests, it told rightly whether a magnet has a net moment or is an antiferromagnet in 158 of 184, missed measured ordered moments by 0.3 μB on average, and gave an order to 10 of 11 that really have none. Its competing phases and elements may have used any of our builds. Put on one zero, their energies agreed within 0.13 meV per atom in nine of ten, but about one magnetic run in fifty ended in another state."}, "notes": ["The moments are spins alone, and a site's is that within a sphere whose radius is about 0.4 of its atom's shortest bond.", "The values with spin–orbit coupling rest on a further run, with no atom moved and the spins started along c. All the others leave it out.", "In our tests on five chlorides and bromides, the gap in r²SCAN with a U was up to 1.5 eV too narrow.", "With spin–orbit coupling a gap in r²SCAN+U+rVV10 is usually too narrow, so it needn't be nearer the real one than the gap without."], "caution": "Some of these results are doubtful; see the notes after them.", "values": {"magnetic_order": "antiferromagnetic", "kind_of_order_is_decided_in_this_method": true, "net_moment_μB_per_formula_unit": 0.0, "site_moments_μB": {"Cr": [2.95, -2.95]}, "with_spin_orbit": {"sizes_of_spin_moments_μB": {"Cr": 2.96}}, "without_it_on_the_same_k_points": {"sizes_of_spin_moments_μB": {"Cr": 2.96}}, "list_of_orders": [{"order": "the ground state's order (spins opposed in half of the Cr–Cr pairs at 7.90 Å)", "energy_meV_per_magnetic_atom": -14.9}, {"order": "spins opposed in 2/3 of the Cr–Cr pairs at 7.90 Å", "energy_meV_per_magnetic_atom": -2.9}, {"order": "parallel spins", "energy_meV_per_magnetic_atom": 0}, {"order": "no moments", "energy_meV_per_magnetic_atom": 3665}]}, "structure": {"cell": {"a": 11.178}, "sites": [["Cs", "8c", 0.25, 0.25, 0.25], ["Tl", "4a", 0, 0, 0], ["Cr", "4b", 0.5, 0.5, 0.5], ["Br", "24e", 0.2747, 0, 0]], "relaxed_in": "r²SCAN+U+rVV10 (U = 1 eV on Cr)", "starting_structure": "a calculated one from the Alexandria database"}, "ground_state": {"method": "r²SCAN+U+rVV10", "program": "dft", "energy_above_hull_meV_per_atom": 21}, "notes_on_the_results": {"notes": ["By their coarse meshes of k-points, the list's energies can be several meV off.", "Spins are opposed in half of the Cr–Cr pairs at 7.90 Å and in all at 11.18 Å. The spins form alternating (111) layers, 6.5 Å apart. With its spins parallel, the net moment is 3.00 μB per formula unit, which counts the spin outside the spheres too.", "This is the lowest state found from four collinear starts. The list's distances and energies, per Cr, are from rougher runs with fewer k-points, on the structure relaxed from parallel spins. With the full k-points, and relaxed only where that promised a gain, this state lies 10.8 meV per Cr below parallel spins. Relaxing this order promised next to no gain, so its structure is the one to which the parallel start relaxed. In the list, the state at +3665 is a metal."]}}